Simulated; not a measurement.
{"formula": "C9H14N3O10S3Sm", "space_group": "P-1", "property": "effective masses", "method": {"name": "r²SCAN+rVV10 without spin–orbit coupling or phonons, as the bare bands' conductivity masses, averaged over each edge's carriers at 300 K", "program": "Our DFT code and BoltzTraP2 26.3.1"}, "notes": ["A carrier's mass is the harmonic mean over directions.", "The distance to the next band is the least at one k-point, among the states within 0.1 eV of the edge.", "A density-of-states mass gives the effective density of states at 300 K, and can lie under the conductivity mass where a band isn't parabolic.", "Real 4f levels, which are left out, can lie within the gap, and then take the place of a band edge.", "Values are capped at 50 mₑ. A heavier mass is only rough, and the interpolation's noise can make it far too light.", "Coordinates of k are in the reciprocal axes of the conventional cell.", "The remaining notes are on the crystal's structure and ground state.", "Sm is calculated as trivalent, with its 4f electrons held in the core, so their moment and levels are left out. Its PAW file is pslibrary's, regenerated with an added f projector that was set by agreement with VASP.", "Sm's empty 4f level may really lie below the conduction band, and narrow the gap.", "The gap in r²SCAN+rVV10 is usually too narrow, unless a real 4f level lies inside it."], "caution": "Some of these results are doubtful; see the notes after them.", "structure": {"cell": {"a": 8.259, "b": 8.904, "c": 11.533, "alpha": 100.28, "beta": 99.21, "gamma": 95.28}, "sites": [["N", "2i", 0.1161, 0.0482, 0.3215], ["N", "2i", 0.1127, 0.8877, 0.5872], ["N", "2i", 0.1224, 0.1361, 0.7064], ["H", "2i", -0.0073, 0.4203, 0.728], ["H", "2i", -0.0005, 0.7932, 0.9728], ["H", "2i", 0.0713, 0.2502, 0.1618], ["H", "2i", 0.0844, 0.5159, 0.1416], ["H", "2i", 0.2171, 0.7395, 0.495], ["H", "2i", 0.2028, 0.0848, 0.098], ["H", "2i", 0.2124, 0.8397, 0.874], ["H", "2i", 0.3639, 0.2115, 0.433], ["H", "2i", 0.354, 0.3243, 0.6783], ["H", "2i", 0.3633, 0.9578, 0.8594], ["H", "2i", 0.3431, 0.6502, 0.5534], ["H", "2i", 0.3322, -0.0096, 0.0417], ["H", "2i", 0.4087, 0.4065, 0.5026], ["H", "2i", 0.4389, 0.7046, 0.3308], ["Sm", "2i", 0.4743, 0.33, 0.0866], ["C", "2i", -0.0103, 0.4002, 0.8182], ["C", "2i", 0.0299, 0.9093, 0.2786], ["C", "2i", 0.0379, 0.1453, 0.3879], ["C", "2i", 0.164, 0.4315, 0.8916], ["C", "2i", 0.1883, 0.0279, 0.6398], ["C", "2i", 0.3325, 0.3267, 0.4269], ["C", "2i", 0.3763, 0.361, 0.3121], ["C", "2i", 0.4504, 0.2523, 0.7], ["C", "2i", 0.4843, 0.2666, 0.8337], ["O", "2i", 0.0046, 0.828, 0.898], ["O", "2i", 0.2082, 0.351, 0.9675], ["O", "2i", 0.2496, 0.5446, 0.8705], ["O", "2i", 0.2686, 0.3638, 0.2221], ["O", "2i", 0.29, 0.6625, 0.4743], ["O", "2i", 0.3201, 0.0852, 0.0948], ["O", "2i", 0.3337, 0.8615, 0.8851], ["O", "2i", 0.4604, 0.5996, 0.1043], ["O", "2i", 0.4575, 0.1568, 0.8849], ["O", "2i", 0.4708, 0.6209, 0.6928], ["S", "2i", 0.1228, 0.3349, 0.4471], ["S", "2i", 0.1309, 0.7816, 0.1905], ["S", "2i", 0.3905, 0.06, 0.6171]], "relaxed_in": "r²SCAN+rVV10", "starting_structure": "a measured one from the Crystallography Open Database"}, "values": {"electron_mass_mₑ": 12, "electron_masses_by_direction_mₑ": {"at 20° from a": 9.2, "at 24° from [110]": 11, "at 11° from the normal to the ab plane": 22}, "electron_density_of_states_mass_mₑ": 7.8, "effective_density_of_conduction_states_at_300_K_per_cm3": 5.5e+20, "conduction_bottom_at": "zone-boundary point k = (0, 0.5, 0)", "distance_to_the_next_conduction_band_eV": 0.01, "hole_mass_mₑ": 8.5, "hole_masses_by_direction_mₑ": {"at 20° from [110]": 3.5, "at 20° from a": 18, "normal to the ab plane": "over 50"}, "hole_density_of_states_mass_mₑ": 7.3, "effective_density_of_valence_states_at_300_K_per_cm3": 5e+20, "valence_top_at": "zone-boundary point k = (0.5, 0.5, −0.5)", "distance_to_the_next_valence_band_eV": 0.05}, "ground_state": {"method": "r²SCAN+rVV10", "program": "our DFT code", "energy_above_hull_meV_per_atom": 144, "magnetic_order_without_4f_moments": "none"}, "notes_on_the_results": {"notes": ["Holes, whose edge lies at the zone-boundary point k = (0.5, 0.5, −0.5): 3.46 mₑ at 20° from [110], 17.8 at 20° from a and 160 normal to the ab plane, with a harmonic mean of 8.54. Their density-of-states mass, with all bands and valleys, is 7.32 mₑ. At the edge's own wavevector, the next band lies 0.13 eV lower. Among the states within 0.1 eV of the edge, that vertical distance falls to about 0.05 eV."], "on_the_method": {"known_error": "We have no test on bands as narrow as its electrons' and holes', whose masses depend strongly on the functional, and whose real carriers often hop as small polarons."}}, "run_times": {"this_property": ["Our DFT code, r²SCAN+rVV10 single point with band energies, 5 runs (80 atoms, 12 k-points): from 8 s (bands at 2 k-points) to 1.7 min (bands at 320 k-points) on 16 vCPUs (AMD EPYC), summing to 5.2 min.", "BoltzTraP2, band interpolation and Boltzmann transport (80 atoms, 10 bands, 289 irreducible k-points): 4 s on 4 vCPUs (AMD EPYC).", "Together these used 83 vCPU-minutes."]}}